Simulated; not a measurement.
{"formula": "Ag2CuMgF6", "space_group": "P2_1/c", "property": "orbital make-up of the electronic states", "method": {"name": "r²SCAN+U (U = 3 eV on Cu), with Löwdin's projections of the states", "program": "our DFT code", "known_error": "In our tests on eleven compounds of Cr to Ni, VASP's U, which acts on other orbitals than our DFT code's, gave the d states 1 to 9 points more of the valence edge, in one made the lowest empty state another band's, and moved the d states' centre up by up to 0.4 eV and the anion's p down by up to 0.6 in the five where those were compared, while another choice of orbitals often changes a share by 10 to 60% of itself."}, "notes": ["Our DFT code projects the states on free atoms' orbitals, made orthogonal by Löwdin's method, and our own script averages over energy, so counts and shares are approximate.", "A shell's centre is the mean energy of the middle 80% of its filled states, over all its element's atoms, and its marks are the means around their 10% and 90% points. Its count includes its share of the bonds, so a formally empty shell has one too.", "What a shell has below the lowest energy that is counted, as in the 2s bands of N, O and F, is left out, so its count can be short.", "Energies are from the valence-band top, and states are counted down to −12 eV. A shell may have gaps between its marks, so its centre is a mean and needn't be a level. Weight in a distant band can pull a mark far out, and the centre too.", "The U lowers the filled states of the shell that it acts on and raises the empty ones, so these figures depend on its size.", "The shares of the highest filled and the lowest empty state are means over any states that are degenerate with them. Those within 0.3 eV can differ, since a flatter band nearby can outweigh that state.", "The rest of the states lies in shells that aren't named, such as most elements' outer s, or in no orbital, as between the atoms. Most metals' empty p shells aren't projected on, so their neighbours' counts and shares take in part of that weight.", "The remaining notes are on the crystal's structure and ground state.", "In our tests on five chlorides and bromides, the gap in r²SCAN with a U was up to 1.5 eV too narrow. We have tested no fluoride, whose gap may be several eV too narrow.", "r²SCAN+U can choose the wrong magnetic order, or give one to a crystal that really has none.", "Where Cu is beyond divalent, the gap and the moments can be false: r²SCAN with a U gave both to LaCuO₃, whose films are paramagnetic metals (Wang et al., arXiv:2504.07369, 2025)."], "caution": "The crystal's structure or ground state is in some doubt; see the notes after the results.", "values": {"filled_shells": {"Ag 4d": {"electrons_per_atom": 10.0, "centre_eV": -0.51, "lower_mark_eV": -2.1, "upper_mark_eV": -0.1}, "Cu 3d": {"electrons_per_atom": 9.1, "centre_eV": -3.65, "lower_mark_eV": -5.9, "upper_mark_eV": -1.5}, "F 2p": {"electrons_per_atom": 5.8, "centre_eV": -3.74, "lower_mark_eV": -5.4, "upper_mark_eV": -1.8}}, "shares_within_0.3_eV_of_the_valence_band_top_percent": {"Ag 4d": 82, "F 2p": 17, "the rest": 1}, "shares_within_0.3_eV_of_the_conduction_band_bottom_percent": {"Cu 3d": 81, "F 2p": 15, "the rest": 4}, "shares_of_the_highest_filled_state_percent": {"Ag 4d": 79, "F 2p": 20}, "shares_of_the_lowest_empty_state_percent": {"Cu 3d": 72, "F 2p": 13, "the rest": 15}}, "structure": {"cell": {"a": 5.632, "b": 5.654, "c": 9.422, "beta": 126.17}, "sites": [["Ag", "4e", 0.2567, 0.0277, 0.7504], ["Cu", "2a", 0, 0, 0], ["Mg", "2d", 0.5, 0, 0.5], ["F", "4e", 0.1713, 0.011, 0.2435], ["F", "4e", 0.2636, 0.7113, 0.0385], ["F", "4e", 0.3274, 0.2242, 0.0369]], "relaxed_in": "r²SCAN+U (U = 3 eV on Cu)", "starting_structure": "a calculated one from the Alexandria database"}, "ground_state": {"method": "r²SCAN+U", "program": "our DFT code", "energy_above_hull_meV_per_atom": 12, "magnetic_order": "antiferromagnetic", "kind_of_order_is_decided_in_this_method": false}, "notes_on_the_results": {"notes": ["The remaining notes are on the crystal's structure and ground state.", "The magnetic order is undecided, since the lowest states are too close to rank with confidence.", "The gap depends on the order: in r²SCAN+U and on the same k-points, another state, with a net moment of 1.0 μB per formula unit, has a gap that is 0.10 eV narrower.", "The electrons with a U may settle in several states, and this is the lowest that a search found in this cell."]}, "run_times": {"this_property": ["Our DFT code, r²SCAN+U single point with density of states (20 atoms, 100 k-points, 800-point k-mesh for the density of states, spin-polarised): 2.8 min on 16 vCPUs (AMD EPYC)."]}}